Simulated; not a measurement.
{"formula": "SrZnGe3", "space_group": "I4mm", "property": "optical response and colour of a metal", "method": {"name": "r²SCAN", "program": "dft", "known_error": "In our tests on 21 metals, its reflectance near 633 nm missed the measured one by 4 percentage points in the median, but by 19 to 28 in copper, TiN and AuAl₂, and in an earlier test by 38 in VN."}, "notes": ["The spectrum is that of independent particles, without local fields or spin–orbit coupling. The free electrons' damping isn't calculated, but taken as 0.1 eV. The transitions between bands are smeared by 0.1 eV, and their lifetimes, which would smooth peaks and dips, are left out.", "A reflectance is a flat surface's at normal incidence, and the colour is that of its mirror reflection in daylight. They and ε are means over polarisations. The film is free-standing and has that mean ε, and the sunlight is AM1.5G. The sphere is far smaller than the wavelength, and a value for a range is a mean over photon energy. The dip is the lowest clear local minimum from 390 to 750 nm, and its place is only rough.", "The lowest plasmon is taken as the first energy at which ε₁ rises through zero with an ε₂ under 2, or under 5 if that zero is sharp. The strongest peak of energy loss can lie far higher. Over 8 eV ε₁ often grazes zero, so the plasmon can be many eV wide, and another zero could have counted. Its energy hasn't been tested against measurement."], "structure": {"cell": {"a": 4.673, "c": 9.812}, "sites": [["Sr", "2a", 0, 0, 0], ["Zn", "2a", 0, 0, 0.3666], ["Ge", "2a", 0, 0, 0.622], ["Ge", "4b", 0, 0.5, 0.2492]], "relaxed_in": "r²SCAN", "starting_structure": "a calculated one from the Alexandria database"}, "values": {"unscreened_plasma_energy_of_free_electrons_eV": 6.44, "least_unscreened_plasma_energy_over_polarisations_eV": 2.26, "polarisation_of_plasmon_and_onset": "across c", "lowest_plasmon_eV": 13.61, "interband_onset_eV": null, "reflectance_percent": {"450 nm": 56, "550 nm": 53, "633 nm": 52, "650 nm": 53}, "permittivity_at_633_nm": {"ε1": 5.4, "ε2": 14}, "dip_in_reflectance": {"wavelength_nm": 600, "reflectance_percent": 51}, "interband_ε2": {"0.5 eV": 47, "0.75 eV": 24, "1 eV": 19, "1.25 eV": 12, "1.5 eV": 9.2, "2 eV": 14, "3 eV": 20, "5 eV": 6.4}, "colour_CIELAB": {"L*": 77, "a*": 1, "b*": -4, "C*": 4}, "sunlight_absorbed_by_an_opaque_piece_percent": 38, "daylight_through_a_10_nm_film_percent": 25, "width_of_hyperbolic_range_eV": 0.86, "absorption_of_a_small_sphere_in_water_um2_per_um3": {"400 to 700 nm": 12, "700 to 1350 nm": 3.4}, "mean_interband_ε2_from_800_to_2500_nm": 21}, "ground_state": {"method": "r²SCAN", "program": "dft", "energy_above_hull_meV_per_atom": 92, "magnetic_order": "none"}, "notes_on_the_results": {"notes": ["The free electrons' plasma energy is 6.44 eV (7.7 across c and 2.3 along c). The plasmon is given for light polarised across c, where the crystal conducts best. With the transitions between bands, the lowest plasmon lies at 13.61 eV, where that polarisation's ε₁ rises through zero and ε₂, with the free electrons' part, is 0.35.", "Up to 8 eV, the mean ε₂ of the transitions between bands has local peaks of 49 at 0.5 eV and 21 at 2.8 eV. For light polarised across c, the ε₂ of the transitions between bands is already over 1 at 0.3 eV, the lowest energy that is looked at, so no onset is given. A clear window, in which it stays under 1 just above the plasmon, is looked for only where the plasmon lies under 5 eV.", "At 633 nm, by axis, ε is −3.7 + 14i across c and 24 + 14i along c. Depending on the polarisation, it reflects 54% across c and 48% along c, a contrast of 6 points.", "The absorption of a small sphere of it in water has no strong, clear peak between 0.5 and 5 eV, but rises to 72 μm² per μm³ by 5 eV. The sphere's plasmon needs ε₁ near −3.5 and a small ε₂.", "From 0.82 eV to 1.68 eV the crystal is hyperbolic: ε₁ is negative for one polarisation and positive for another, and in both larger in size than ε₂. The loss matters least at 1.20 eV, where ε is −40 + 20i across c and 15 + 6.3i along c. Its lower end is set by the positive ε₁, and just beyond it ε is 5.7 + 6.2i along c. Its upper end is set by the negative ε₁, and just beyond it ε is −11 + 12i across c."]}, "run_times": {"this_property": ["r²SCAN single point with independent-particle optics (5 atoms, 600 k-points, 70 bands, k·p interpolation between the k-points): 88 s on 4 vCPUs (Intel Xeon)."]}}